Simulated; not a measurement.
{"formula": "Rh2CuSn", "space_group": "Fm-3m", "property": "relaxed structure and ground state", "method": {"name": "r²SCAN", "program": "VASP 6.6.1", "in_general": "The crystal is relaxed with density functional theory in VASP, a plane-wave PAW code, using r²SCAN, a meta-GGA functional, with spin. DFT starts from a learned potential's guess (PET-MAD or PET-OMat) where that lies near the starting structure, and from the starting structure too where the guess goes far. A few collinear magnetic orders are tried wherever a moment survives, and the relaxation keeps the starting symmetry unless such an order lowers it. All this is at 0 K, for perfectly ordered crystals, without zero-point energy, spin–orbit coupling, a Hubbard U or long-range dispersion forces. VASP gives the energies, forces and stresses, and our own optimiser moves the atoms and the cell, with the stress corrected for the finite cutoff.", "caveats": ["Grey tin, the reference for Sn, really lies about 0.02 eV per atom below white tin, the metal (Mehl et al., arXiv:2010.07168), and r²SCAN makes that 0.13. So a metal's formation energy can be about 0.1 eV too high for each Sn atom, as our fit to measured intermetallics also finds, with a wide scatter. That changes its energy above competing phases only as far as elemental Sn is one of those competing phases."]}, "notes": ["Grey tin, the reference for Sn, really lies about 0.02 eV per atom below white tin, the metal (Mehl et al., arXiv:2010.07168), and r²SCAN makes that 0.13. So a metal's formation energy can be about 0.1 eV too high for each Sn atom, as our fit to measured intermetallics also finds, with a wide scatter. That changes its energy above competing phases only as far as elemental Sn is one of those competing phases."], "structure": {"cell": {"a": 6.156}, "sites": [["Rh", "8c", 0.25, 0.25, 0.25], ["Cu", "4a", 0, 0, 0], ["Sn", "4b", 0.5, 0.5, 0.5]], "relaxed_in": "r²SCAN", "starting_structure": "a measured one from the Crystallography Open Database", "before_relaxation": {"space_group": "Fm-3m", "cell": {"a": 6.146}, "sites": [["Rh", "8c", 0.25, 0.25, 0.25], ["Cu", "4a", 0, 0, 0], ["Sn", "4b", 0.5, 0.5, 0.5]]}}, "values": {"volume_Å3_per_atom": 14.58, "density_g_per_cm3": 11.05, "formation_energy_eV_per_atom": -0.363, "cohesive_energy_eV_per_atom": 4.85, "band_gap_eV": 0.0, "magnetic_order": "none"}, "measured": ["Measured at an unlisted temperature: a = 6.146 Å (Suits, Solid State Communications 18, 423, 1976; COD 1525353). The relaxed volume is 0.5% larger."], "notes_on_the_results": {"notes": ["Relaxed Rh₂CuSn: space group Fm-3m, 4 atoms in the primitive cell, 14.58 Å³ per atom, 11.05 g/cm³", "Neighbours: Rh has 4 Cu at 2.67 Å, 4 Sn at 2.67 Å and 6 Rh at 3.08 Å. Cu has 8 Rh at 2.67 Å and 6 Sn at 3.08 Å. Sn has 8 Rh at 2.67 Å and 6 Cu at 3.08 Å.", "Formation energy: −0.363 eV per atom, from fcc Rh (space group Fm-3m), fcc Cu (space group Fm-3m) and grey Sn (space group Fd-3m).", "Cohesive energy: 4.85 eV per atom, from free atoms. The elements' own are Rh 5.42, Cu 3.89, Sn 3.22. These all leave out spin–orbit coupling, which usually lowers a free atom's energy more than a bound one's, and so would probably lower the crystal's cohesive energy by up to about 0.17 eV per atom.", "Magnetism: no moments. No lower state came from starting with parallel spins.", "Band gap (r²SCAN): none, so it is a metal. The density of states at the Fermi level, averaged over about 0.1 eV, is 0.39 per eV per atom."]}, "run_times": {"this_calculation": ["VASP, r²SCAN single point, 3 runs (4 atoms, light settings): from 31 s (432 k-points) to 59 s (432 k-points, spin-polarised) on 4 vCPUs (AMD EPYC), summing to 2.2 min.", "The learned potential PET-OMat, finite-difference Hessian to precondition DFT's relaxation (4 atoms): 8 s on 4 vCPUs (Intel Xeon).", "VASP, r²SCAN relaxation, 2 runs (4 atoms, 1 step): 44 s (7×7×7 k-mesh) and 99 s (12×12×12 k-mesh) on 4 vCPUs (AMD EPYC).", "VASP, r²SCAN single point with band energies (4 atoms, 9×9×9 k-mesh, bands at 72 k-points): 1.9 min on 4 vCPUs (AMD EPYC).", "Together these used 26 vCPU-minutes."]}}